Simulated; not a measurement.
{"formula": "ErYCu2O2S2", "space_group": "P4mm", "property": "band gap", "method": {"name": "HSE06, without phonons or spin–orbit coupling", "program": "our DFT code", "known_error": "In our tests on 80 compounds of Cu or Ag, HSE06 missed the measured gap by 0.35 eV on average, and was usually too narrow."}, "notes": ["Real 4f levels can lie within the gap, and absorb light below it.", "The remaining notes are on the crystal's structure and ground state.", "Er is calculated as trivalent, with its 4f electrons held in the core, so their moment and levels are left out. Its PAW file is pslibrary's, regenerated with an added f projector that was set by agreement with VASP."], "values": {"band_gap_eV": 2.67, "gap_type": "direct", "valence_top_at": "Γ", "conduction_bottom_at": "Γ", "least_direct_gap_eV": 2.67}, "structure": {"cell": {"a": 3.788, "c": 8.332}, "sites": [["Er", "1a", 0, 0, 0], ["Y", "1b", 0.5, 0.5, 0.2711], ["Cu", "2c", 0.5, 0, 0.6368], ["O", "2c", 0.5, 0, 0.1325], ["S", "1a", 0, 0, 0.4596], ["S", "1b", 0.5, 0.5, 0.8108]], "relaxed_in": "r²SCAN", "starting_structure": "a calculated one from the Open Quantum Materials Database"}, "ground_state": {"method": "r²SCAN", "program": "our DFT code", "energy_above_hull_meV_per_atom": 39, "band_gap_eV": 1.9, "magnetic_order_without_4f_moments": "none"}, "run_times": {"this_property": ["Our DFT code, HSE06 single point with band energies (8 atoms, 72 k-points, bands at 1 k-point): 28 s on 16 vCPUs (Intel Xeon)."]}}